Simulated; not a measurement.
{"formula": "Sr2CoSi2O7", "space_group": "P-42_1m", "property": "magnetic ground state among collinear orders", "method": {"name": "r²SCAN+U (U = 2.3 eV on Co)", "program": "dft", "known_error": "On oxides and halides with a U in our tests, it told rightly whether a magnet has a net moment or is an antiferromagnet in 158 of 184, missed measured ordered moments by 0.3 μB on average, and gave an order to 10 of 11 that really have none. Its competing phases and elements may have used one too. Put on one zero, their energies agreed within 0.13 meV per atom in nine of ten, but about one magnetic run in fifty ended in another state."}, "notes": ["The moments are spins alone, and a site's is that within a sphere whose radius is about 0.4 of its atom's shortest bond.", "A label such as O3 counts that element's sites, in the structure's order.", "In our tests on oxides, the gap in r²SCAN with a U missed measured ones by 0.5 eV on average, and was about as often too wide as too narrow."], "caution": "Some of these results are doubtful; see the notes after them.", "values": {"magnetic_order": "antiferromagnetic", "kind_of_order_is_decided_in_this_method": true, "net_moment_μB_per_formula_unit": 0.0, "site_moments_μB": {"Co": [2.51, -2.51], "O3": [0.04, -0.04]}, "list_of_orders": [{"order": "the ground state's order (spins opposed in none of the Co–Co pairs at 5.17 Å and all at 5.68 Å)", "energy_meV_per_magnetic_atom": -3.2}, {"order": "spins opposed in all of the Co–Co pairs at 5.17 Å and all at 5.68 Å", "energy_meV_per_magnetic_atom": -3.2}, {"order": "spins opposed in none of the Co–Co pairs at 5.17 Å and half at 5.68 Å", "energy_meV_per_magnetic_atom": -1.6}, {"order": "spins opposed in all of the Co–Co pairs at 5.17 Å and half at 5.68 Å", "energy_meV_per_magnetic_atom": -1.6}, {"order": "parallel spins", "energy_meV_per_magnetic_atom": 0}]}, "measured": ["Measured: saturation moment per atom 0.2917 μB (single crystal, in a saturating field, 2 K, high-field magnetization up to 32 T)."], "structure": {"cell": {"a": 8.036, "c": 5.165}, "sites": [["Sr", "4e", 0.1658, 0.6658, 0.4934], ["Co", "2a", 0, 0, 0], ["Si", "4e", 0.3618, 0.8618, 0.0548], ["O", "2c", 0, 0.5, 0.8381], ["O", "4e", 0.3602, 0.8602, 0.7449], ["O", "8f", 0.0795, 0.1917, 0.7991]], "relaxed_in": "r²SCAN+U (U = 2.3 eV on Co)", "starting_structure": "a calculated one from the Materials Project"}, "ground_state": {"method": "r²SCAN+U", "program": "dft", "energy_above_hull_meV_per_atom": 0}, "notes_on_the_results": {"notes": ["By their coarse meshes of k-points, the list's energies can be several meV off.", "Spins are parallel out to 5.17 Å, and opposed in all of the Co–Co pairs at 5.68 Å and in all at 7.68 Å. The spins form alternating (100) layers, 4.0 Å apart.", "This is the lowest state found from seven collinear starts. The list's distances and energies, per Co, are from rougher runs with fewer k-points, on the structure relaxed from parallel spins. With the full k-points, and relaxed only where that promised a gain, this state lies 3.2 meV per Co below parallel spins. Relaxing this order promised next to no gain, so its structure is the one to which the parallel start relaxed. The list leaves out further states, from 0.0 up.", "The electrons with a U may settle in several states, and this is the lowest that a search found in this cell."]}}